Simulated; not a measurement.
{"formula": "PrSbTe", "space_group": "P4/nmm", "property": "Seebeck coefficient against doping and temperature", "of": {"carriers": "holes"}, "method": {"name": "Boltzmann equation at a constant relaxation time, on HSE06's bands without spin–orbit coupling, as our own script fitted them to its levels and r²SCAN's", "program": "Our DFT code and BoltzTraP2 26.3.1", "known_error": "In our tests on five undoped semimetals at 300 K, it had the wrong sign in two, and missed the measured coefficients by 8 to 79 μV/K, while it gave another, Fe₂VAl, a false gap of about 1 eV. In later tests with our DFT code on ScAs and WSi₂, whose bands overlap by over 1 eV, it had the right signs, and missed their small coefficients by up to 7 μV/K. Our only test on a doped crystal whose bands overlap by over 0.1 eV in r²SCAN was Cu₃SbSe₄, which is really a semiconductor, and there it missed measured coefficients by up to 370 μV/K. Those tests were with spin–orbit coupling."}, "notes": ["BoltzTraP2 interpolated the bands from 642 k-points that symmetry leaves distinct, and misses further points near the edges by about 29 meV.", "Each mass is that of one parabolic band with as many holes and the same conductivity or Seebeck coefficient. Those are of the holes alone, and count the undoped crystal's own among them.", "While one sign of carrier conducts, the coefficient depends on how the relaxation time changes with energy, and not on its length. The second set of values has scattering in proportion to the density of states, which in doped crystals missed measurements by more, nearly always falling short, and sometimes had the wrong sign. Among undoped semimetals it had the measured sign in CoSi, NbP, NbAs, TaAs and ScAs, but on r²SCAN's bands not in Fe₂VAl.", "Doping only moves the Fermi level in the static crystal's bands, which is crude at 10²¹ per cm³. Phonon drag and polarons are left out, and whether the crystal can be so doped or so heated isn't calculated.", "The remaining notes are on the crystal's structure and ground state.", "Pr is calculated as trivalent, with its 4f electrons held in the core, so their moment and levels are left out. Its PAW file is pslibrary's, regenerated with an added f projector that was set by agreement with VASP.", "The ground state's values with spin–orbit coupling are our DFT code's without it, plus the changes that VASP finds in r²SCAN, since our DFT code can't add it with our PAW files that hold 4f electrons in the core."], "caution": "Some of these results are doubtful; see the notes after them.", "structure": {"origin_choice": 2, "cell": {"a": 4.341, "c": 9.627}, "sites": [["Pr", "2c", 0.25, 0.25, 0.2758], ["Sb", "2a", 0.75, 0.25, 0], ["Te", "2c", 0.25, 0.25, 0.6233]], "relaxed_in": "r²SCAN+rVV10", "starting_structure": "a calculated one from the Materials Project"}, "values": {"seebeck_coefficient_microvolt_per_K": null}, "ground_state": {"method": "r²SCAN+rVV10", "program": "our DFT code", "energy_above_hull_meV_per_atom": 0, "magnetic_order_without_4f_moments": "none"}, "notes_on_the_results": {"notes": ["The interpolation misses further points near the edges by about 29 meV, which is more than our check allows. So the figures are only a guide, and aren't counted as this crystal's values.", "The bands are r²SCAN's, corrected by a fit to HSE06's own levels at 78 k-points. Near the edges the fit misses a point that is left out of it by about 11 meV, on average.", "The bands have an overlap of 0.31 eV, against an overlap of 0.26 eV in r²SCAN. A narrow gap or an overlap can change much with the method, and these results with it. The 4f electrons of Pr are held in the core. That leaves out their moments, which would scatter the carriers, and their levels, which may lie in the gap and trap them.", "Within 0.3 eV of their top, the valence bands have maxima at a point near k = (0.3, 0.12, 0.5) (8 valleys), at a point near k = (0.4, 0.05, 0.5) (8 valleys, 0.06 eV lower), at a point near k = (0.12, 0.12, 0) (4 valleys, 0.12 eV lower), at a point near k = (0.26, 0.06, 0.12) (16 valleys, 0.14 eV lower) and further off at other points. Here k is in the reciprocal axes of the conventional cell. Valleys with a barrier of under 15 meV between them count as one.", "These bands leave out spin–orbit coupling, which our DFT code can't give with the PAW files that we made to hold 4f in the core. It would change the coefficient wherever it splits or moves a band's edge. In VASP's r²SCAN, the bands have an overlap of 0.30 eV with it, and an overlap of 0.32 eV without.", "If the real crystal has a gap, even HSE06 may leave it too narrow or closed, since the structure was relaxed without one, which can move the bonds that set it.", "The undoped crystal's own electrons and holes change the coefficient by 10 μV/K or more up to 10²¹ per cm³ at 300 K, up to 10²¹ at 600 K and up to 10²¹ at 900 K, and the second set's often at heavier doping and lower temperature too. Those values, of which some even have their sign reversed, hang on the overlap, and on giving electrons and holes the same relaxation time.", "The undoped values hang on the overlap, and the coefficient above all on the assumption that electrons and holes have the same relaxation time. At 300 and 600 K the two sets disagree even in its sign, so the bands alone don't settle it.", "The values without an axis are for grains of all orientations side by side. It can conduct under 5% as well along c as it does at best, so the coefficient there is of little use, and a few carriers of the other sign can set it.", "The highest power factor is sought among the dopings of 10¹⁷ to 10²¹ per cm³ that give the coefficient the carriers' own sign, and leave the Fermi level within 0.5 eV of the overlap. At 900 K it is still rising at one of those limits. At 300, 600 and 900 K its coefficient is under 100 μV/K in size, so the carriers' own conduction of heat would leave a poor thermoelectric."]}, "run_times": {"this_property": ["Our DFT code, r²SCAN single point, 2 runs (6 atoms): 9 s (64 k-points) and 12 s (216 k-points) on 4 vCPUs (Intel Xeon).", "Our DFT code, r²SCAN single point with band energies, 8 runs (6 atoms): from 10 s (100 k-points, bands at 12 k-points) to 21 s (128 k-points, bands at 73 k-points) on 4 vCPUs (Intel Xeon), summing to 2.1 min.", "Our DFT code, r²SCAN single point with band energies, 3 runs (6 atoms): from 10 s (100 k-points, bands at 260 k-points) to 19 s (100 k-points, bands at 263 k-points) on 16 vCPUs (Intel Xeon), summing to 41 s.", "Gaussian-process model of a hybrid's correction to the bands, 4 runs: 2 s each on 4 vCPUs (AMD EPYC), summing to 8 s.", "Our DFT code, HSE06 single point with band energies, 3 runs (6 atoms, 75 k-points, light settings): from 2.0 min (bands at 20 k-points) to 4.1 min (bands at 26 k-points) on 16 vCPUs, summing to 9.4 min.", "BoltzTraP2, band interpolation and Boltzmann transport (6 atoms, 6 bands, 642 irreducible k-points): 15 s on 4 vCPUs (AMD EPYC).", "BoltzTraP2, band interpolation and search for valleys (6 atoms, 6 bands, 642 irreducible k-points): 13 s on 4 vCPUs (AMD EPYC).", "Together these used 2.9 vCPU-hours."]}}